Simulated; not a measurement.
{"material": "amorphous SiO₂/largely crystalline HfO₂ with an oxide layer of In, at 10.9×10¹⁴ cations/cm²", "family": "thinner and thicker dipole layers between amorphous silica and largely crystalline hafnia", "design": {"dopant": "In", "codopant": null, "share": 50, "cations": 12}, "added_cations_1e14_per_cm2": {"In": 10.88}, "method": "Learned potentials made this structure. NEP89 quenched the two films, and PET-MAD relaxed them, and then, with every mass set to 25 u, melted the middle of the stack at 5000 K, held it at 3200 K for 4.5 ps, cooled it to 1400 K in 9 ps and then to 100 K, and relaxed it. r²SCAN at 500 eV (PAW, Γ point, dipole correction) then relaxed it for up to 12 steps, towards 0.12 eV/Å. Atoms tagged 0 stayed where the potentials put them, and those tagged 2 moved as one body. The undoped stacks' and crystalline oxides' values were calculated beforehand in the DFT code, with the same PAW files. A threshold shift is the vacuum step of a blank, which is the same stack with a layer of HfO₂, less this stack's. The blank's layer has as many cations as this one. What HSE06 adds to the blank is taken from a blank with eight. No cell was tested for whether bonds still join the silica to the hafnia.", "check_against_measurements": "At this dose the method failed its check. With La, Al and Y, mean shifts from the blank were 0.37 V off, where predicting no shift gives 0.29, though the three came out in the measured order. From the stack with no layer, which wasn't the check's zero, they were 0.20 V off. The measured values were interpolated or scaled from other doses, and the other elements and quantities are unchecked at this one. No measured shift was compared for In.", "limits": "There is no silicon channel, gate metal or fixed charge, and the layer was put at the interface by hand. The potentials have no explicit long-range electrostatics. PET-MAD's energies favour large dipoles more than r²SCAN's do, so it probably exaggerates differences between layers. The slab's free faces can set its gap. The melt's height is fixed by an assumed volume for each oxide, which the added thickness mostly repeats.", "note": "This is one small glass. Its step scatters from glass to glass by 0.6 to 1.2 V, depending on the layer, so only the mean of many is a prediction. A state's shares are as the DFT code divides it among the atoms, and another division would give other shares.", "zero_of_the_shifts": "The blank only adds HfO₂ to HfO₂, which should shift nothing, yet its vacuum step lies 0.41 ± 0.05 V from that of the stack with no layer, for an unknown cause. So the zero of these shifts is unsure by about that much, and those from the blank were mostly more negative than the measured ones. This layer's mean shift is negative from the blank and positive from the stack with no layer, so the calculation doesn't show which way it moves a threshold.", "threshold_shift_of_all_cells_V": {"mean": -0.212, "standard_error": 0.07, "cells": 126, "mean_from_the_stack_with_no_layer": 0.197}, "r2SCAN": {"vacuum_step_hafnia_less_silica_eV": 0.367, "slab_gap_eV": 2.317, "highest_filled_state_shares": {"O": 0.94, "Si": 0.0, "Hf": 0.04, "In": 0.02}, "lowest_empty_state_shares": {"O": 0.56, "Si": 0.06, "Hf": 0.01, "In": 0.37}, "threshold_shift_V": -2.305, "largest_force_left_eV_per_angstrom": 0.103, "dopants": {"In": {"effective_coordination_number": 5.01, "oxygen_bond_angstrom": 2.14, "share_of_its_oxygens_on_Si": 0.48, "share_of_its_oxygens_on_Hf": 0.52}}, "Si_O_Si_bridges": 39, "oxygens_on_one_Si": 18, "O_O_bonds": 0}, "structure_from_the_learned_potentials": {"cell_angstrom": [10.5, 10.5, 30.0], "elements": "O O Si O O O O Si O O O Si O O O Si O Si Si O O O O O O O Si O Si Si O O O Si O O Si O Si O Si O O O O Si O O Si O Si O O O O Si O O Si O O Si Si O O Si Si O Si Si O O O Hf O Hf O Hf Hf Hf Hf Hf O O O O O Hf O O O O O O O Hf O Hf O Hf O Hf O O Hf O Hf O Hf O O O Hf O O O O Hf O O O O O Hf O Hf Hf O O O Hf O Hf O O O O Hf O Hf O O O O O In In O O O O O In O O O O O O In In In In In In In O O O In O In O O", "tags": "011101100111100111110100110110010101000001100110000011000111101100001101111222121222221211121211222122211122121111222122121211211211111122222121111111111111111111111111111111", "positions_angstrom": [[8.967, 6.445, 8.13], [7.825, 7.736, 14.395], [0.305, 0.012, 14.84], [4.948, 6.379, 9.955], [9.405, 0.626, 8.016], [6.797, 5.056, 11.318], [9.194, 4.992, 10.254], [9.169, 3.607, 6.261], [5.308, 5.463, 5.302], [0.015, 0.403, 13.257], [8.746, 6.384, 12.456], [8.125, 5.925, 11.039], [4.402, 4.328, 11.831], [7.286, 8.563, 7.894], [1.901, 3.538, 7.543], [1.094, 7.691, 15.152], [9.54, 0.577, 10.794], [2.001, 4.319, 8.921], [8.91, 0.016, 9.421], [2.918, 9.681, 9.817], [4.008, 9.13, 7.383], [3.671, 4.55, 8.927], [6.119, 5.39, 7.735], [0.86, 5.498, 8.803], [5.154, 10.07, 11.112], [8.917, 9.067, 12.406], [3.455, 10.267, 8.378], [1.814, 3.371, 10.185], [3.499, 10.012, 11.35], [6.698, 5.622, 6.183], [3.082, 10.198, 5.221], [0.598, 7.158, 16.623], [2.336, 0.606, 7.554], [9.03, 7.738, 13.314], [7.866, 4.524, 5.836], [4.423, 1.592, 13.96], [9.377, 0.523, 6.389], [7.292, 7.122, 5.827], [1.704, 3.716, 5.94], [3.676, 7.601, 5.087], [1.979, 0.696, 5.959], [2.989, 1.092, 11.676], [7.355, 9.785, 17.508], [3.804, 6.419, 7.267], [4.608, 0.813, 8.901], [4.879, 0.744, 15.335], [7.274, 0.247, 9.543], [8.884, 2.026, 5.937], [8.414, 7.812, 8.804], [9.402, 3.874, 7.846], [4.685, 5.792, 8.458], [0.396, 0.261, 5.812], [1.37, 9.308, 15.163], [5.264, 9.69, 14.918], [2.661, 4.949, 5.377], [9.754, 5.168, 8.751], [0.123, 4.007, 5.579], [1.261, 1.273, 15.281], [9.145, 0.183, 12.344], [5.281, 6.701, 12.66], [7.738, 7.24, 10.172], [7.172, 8.71, 6.26], [7.003, 3.019, 15.738], [5.74, 2.091, 10.782], [8.358, 9.813, 5.891], [4.127, 9.036, 5.766], [3.829, 6.07, 5.684], [2.122, 2.226, 5.384], [5.259, 5.656, 11.451], [5.799, 0.611, 10.053], [5.762, 9.239, 5.594], [9.417, 8.968, 9.271], [7.326, 6.841, 17.124], [5.688, 6.104, 20.84], [0.326, 1.856, 20.677], [3.808, 9.533, 23.378], [0.306, 5.652, 24.858], [2.055, 1.697, 24.482], [3.843, 8.503, 19.395], [7.303, 4.289, 23.388], [5.376, 6.026, 17.468], [2.056, 6.949, 24.486], [9.046, 5.699, 22.907], [7.308, 8.097, 24.913], [9.044, 0.448, 22.895], [0.306, 8.095, 24.909], [3.803, 4.565, 21.187], [0.306, 4.286, 23.384], [3.619, 9.77, 21.21], [9.366, 10.008, 19.197], [0.558, 4.517, 17.2], [5.559, 8.419, 23.097], [5.276, 9.893, 19.286], [2.055, 5.698, 22.903], [1.922, 4.716, 19.29], [2.153, 5.926, 17.57], [7.303, 2.844, 24.911], [7.305, 9.535, 23.378], [9.052, 3.173, 23.094], [0.318, 8.61, 19.686], [9.055, 8.419, 23.094], [0.305, 9.534, 23.38], [7.3, 0.402, 24.853], [3.801, 7.086, 20.865], [3.894, 3.442, 19.475], [0.387, 9.85, 21.274], [9.051, 1.698, 24.481], [5.554, 3.172, 23.097], [2.123, 0.759, 20.761], [5.557, 5.701, 22.905], [7.36, 9.854, 21.133], [3.79, 1.876, 21.021], [9.102, 5.948, 20.785], [9.457, 10.254, 15.629], [3.807, 0.399, 24.851], [2.057, 3.169, 23.092], [0.306, 2.842, 24.904], [8.985, 0.781, 20.793], [5.553, 0.449, 22.893], [3.806, 8.094, 24.909], [7.343, 4.663, 21.283], [2.056, 8.419, 23.094], [9.318, 7.342, 19.065], [5.557, 6.948, 24.491], [2.024, 9.917, 19.031], [0.245, 3.211, 19.089], [5.554, 1.695, 24.481], [2.313, 2.194, 19.021], [5.492, 2.241, 19.199], [0.298, 0.402, 24.851], [5.529, 0.752, 20.736], [0.283, 7.17, 21.163], [1.971, 5.957, 20.878], [2.493, 6.934, 14.927], [5.63, 7.37, 19.116], [3.722, 7.316, 17.575], [7.302, 5.652, 24.869], [9.054, 6.949, 24.49], [3.802, 2.841, 24.911], [3.806, 4.286, 23.385], [2.053, 0.446, 22.898], [0.272, 4.589, 21.232], [3.806, 5.651, 24.86], [7.425, 7.136, 20.901], [6.224, 1.584, 15.772], [3.72, 2.842, 10.616], [9.276, 6.028, 17.308], [10.47, 7.542, 13.994], [8.523, 2.57, 16.126], [7.867, 1.015, 12.816], [3.155, 9.044, 12.55], [5.426, 6.86, 15.445], [4.125, 7.831, 13.966], [9.019, 5.217, 15.384], [9.091, 4.687, 19.1], [7.261, 1.83, 21.109], [6.442, 4.287, 16.57], [1.142, 3.575, 13.841], [1.824, 7.26, 19.171], [7.095, 5.738, 14.748], [6.216, 2.214, 12.825], [7.382, 8.664, 19.31], [8.848, 0.759, 17.359], [6.793, 8.64, 15.951], [7.245, 3.376, 19.604], [2.042, 0.883, 17.346], [5.677, 4.847, 19.238], [0.226, 1.792, 17.6], [3.835, 0.772, 16.517], [10.354, 3.559, 15.416], [8.792, 2.109, 19.086], [2.269, 1.959, 13.51], [6.873, 3.621, 14.171], [3.751, 4.672, 17.534]]}, "structure_after_r2SCAN": {"cell_angstrom": [10.5, 10.5, 30.0], "elements": "O O Si O O O O Si O O O Si O O O Si O Si Si O O O O O O O Si O Si Si O O O Si O O Si O Si O Si O O O O Si O O Si O Si O O O O Si O O Si O O Si Si O O Si Si O Si Si O O O Hf O Hf O Hf Hf Hf Hf Hf O O O O O Hf O O O O O O O Hf O Hf O Hf O Hf O O Hf O Hf O Hf O O O Hf O O O O Hf O O O O O Hf O Hf Hf O O O Hf O Hf O O O O Hf O Hf O O O O O In In O O O O O In O O O O O O In In In In In In In O O O In O In O O", "tags": "011101100111100111110100110110010101000001100110000011000111101100001101111222121222221211121211222122211122121111222122121211211211111122222121111111111111111111111111111111", "positions_angstrom": [[8.967, 6.445, 8.13], [7.962, 8.072, 14.242], [0.49, 0.337, 14.638], [4.944, 6.369, 9.945], [9.405, 0.626, 8.016], [6.826, 5.08, 11.338], [9.194, 5.015, 10.258], [9.169, 3.607, 6.261], [5.308, 5.463, 5.302], [0.005, 0.773, 13.129], [8.772, 6.585, 12.371], [8.136, 5.977, 11.031], [4.505, 4.257, 11.789], [7.286, 8.563, 7.894], [1.901, 3.538, 7.543], [1.156, 8.031, 14.927], [9.569, 0.765, 10.672], [1.999, 4.32, 8.924], [8.913, 0.028, 9.415], [2.917, 9.712, 9.814], [4.008, 9.13, 7.383], [3.678, 4.541, 8.895], [6.119, 5.39, 7.735], [0.86, 5.498, 8.803], [5.165, 10.138, 11.111], [9.009, 9.327, 12.259], [3.455, 10.267, 8.378], [1.856, 3.386, 10.197], [3.512, 10.096, 11.334], [6.698, 5.622, 6.183], [3.082, 10.198, 5.221], [0.615, 7.785, 16.446], [2.336, 0.606, 7.554], [9.133, 7.984, 13.144], [7.866, 4.524, 5.836], [4.569, 1.958, 13.794], [9.377, 0.523, 6.389], [7.292, 7.122, 5.827], [1.704, 3.716, 5.94], [3.676, 7.601, 5.087], [1.979, 0.696, 5.959], [3.028, 1.17, 11.654], [7.539, 10.323, 17.277], [3.804, 6.419, 7.267], [4.608, 0.813, 8.901], [5.029, 1.103, 15.167], [7.279, 0.199, 9.523], [8.884, 2.026, 5.937], [8.414, 7.812, 8.804], [9.402, 3.874, 7.846], [4.685, 5.792, 8.458], [0.396, 0.261, 5.812], [1.527, 9.587, 14.7], [5.435, 10.069, 14.735], [2.661, 4.949, 5.377], [9.754, 5.168, 8.751], [0.123, 4.007, 5.579], [1.508, 1.534, 15.062], [9.163, 0.466, 12.24], [5.22, 6.744, 12.6], [7.681, 7.236, 10.126], [7.172, 8.71, 6.26], [7.121, 3.398, 15.584], [5.814, 2.166, 10.628], [8.358, 9.813, 5.891], [4.127, 9.036, 5.766], [3.829, 6.07, 5.684], [2.122, 2.226, 5.384], [5.266, 5.672, 11.445], [5.834, 0.636, 10.041], [5.762, 9.239, 5.594], [9.412, 8.967, 9.293], [7.458, 7.308, 16.87], [5.836, 6.795, 20.638], [0.496, 2.564, 20.445], [3.968, 10.281, 23.157], [0.467, 6.4, 24.637], [2.215, 2.444, 24.26], [4.015, 9.2, 19.16], [7.464, 5.037, 23.167], [5.489, 6.641, 17.312], [2.216, 7.696, 24.265], [9.206, 6.447, 22.685], [7.468, 8.845, 24.692], [9.204, 1.196, 22.674], [0.466, 8.842, 24.688], [3.963, 5.293, 20.986], [0.466, 5.034, 23.162], [3.776, 10.492, 20.972], [9.541, 10.706, 18.988], [0.75, 5.162, 17.039], [5.719, 9.166, 22.876], [5.488, 10.551, 19.114], [2.215, 6.446, 22.682], [2.133, 5.36, 19.094], [2.312, 6.579, 17.299], [7.464, 3.592, 24.689], [7.466, 10.283, 23.157], [9.212, 3.92, 22.873], [0.467, 9.27, 19.465], [9.215, 9.166, 22.873], [0.465, 10.282, 23.158], [7.46, 1.15, 24.631], [3.955, 7.803, 20.61], [4.027, 4.111, 19.302], [0.559, 10.557, 21.041], [9.212, 2.446, 24.259], [5.714, 3.92, 22.876], [2.277, 1.436, 20.55], [5.717, 6.449, 22.683], [7.537, 10.584, 20.928], [3.935, 2.595, 20.804], [9.241, 6.655, 20.585], [9.762, 10.582, 15.606], [3.967, 1.147, 24.63], [2.218, 3.917, 22.87], [0.466, 3.59, 24.682], [9.156, 1.503, 20.577], [5.713, 1.197, 22.672], [3.966, 8.841, 24.687], [7.499, 5.36, 21.037], [2.216, 9.167, 22.873], [9.42, 8.032, 18.864], [5.718, 7.696, 24.27], [2.172, 10.566, 18.805], [0.425, 3.912, 18.876], [5.714, 2.443, 24.26], [2.466, 2.832, 18.777], [5.642, 2.908, 18.981], [0.458, 1.149, 24.63], [5.697, 1.468, 20.522], [0.432, 7.879, 20.947], [2.124, 6.65, 20.644], [2.535, 7.168, 14.972], [5.809, 8.035, 18.882], [3.893, 7.971, 17.359], [7.463, 6.4, 24.647], [9.215, 7.697, 24.269], [3.963, 3.589, 24.689], [3.966, 5.033, 23.164], [2.213, 1.194, 22.677], [0.427, 5.308, 20.995], [3.966, 6.399, 24.639], [7.56, 7.847, 20.732], [6.338, 1.976, 15.618], [3.787, 2.802, 10.484], [9.429, 6.627, 17.138], [10.602, 7.726, 13.738], [8.657, 2.927, 15.822], [7.849, 1.281, 12.646], [3.172, 9.064, 12.472], [5.546, 7.238, 15.273], [4.201, 8.028, 13.911], [9.205, 5.638, 15.285], [9.261, 5.36, 18.901], [7.437, 2.555, 20.854], [6.651, 4.66, 16.485], [1.321, 3.964, 13.798], [1.945, 7.908, 18.917], [7.257, 6.088, 14.739], [6.31, 2.688, 12.631], [7.521, 9.361, 19.15], [9.06, 1.299, 17.162], [7.022, 9.131, 15.747], [7.408, 4.062, 19.316], [2.199, 1.502, 17.146], [5.784, 5.499, 19.057], [0.408, 2.551, 17.221], [3.975, 1.097, 16.343], [10.528, 3.982, 15.388], [8.988, 2.786, 18.822], [2.492, 2.402, 13.422], [6.95, 4.03, 14.043], [3.897, 5.311, 17.286]]}, "run_times": ["melt and quench of 2 cells with the learned potential PET-MAD, 64 runs (174 atoms): 3,226 to 5,689 s each on 4 vCPUs (AMD EPYC, Intel Xeon).", "r²SCAN relaxation, 127 runs (174 atoms): 132 to 1,174 s each on 16 vCPUs (AMD EPYC, Intel Xeon).", "HSE06 single point, 4 runs (174 atoms): 539 to 1,012 s each on 16 vCPUs (AMD EPYC, Intel Xeon)."]}